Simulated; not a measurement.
{"formula": "C12H17ClN2OS", "space_group": "P-1", "property": "electric field gradients and quadrupole couplings", "method": {"name": "r²SCAN+rVV10", "program": "dft", "known_error": "In our tests on 74 crystals, 83 quadrupole couplings of various elements lay typically 10% from the measured ones, and within 25% four times in five, though small ones can be far off."}, "notes": ["The gradients are for atoms at rest. Vzz is the tensor's principal value of largest size. A coupling is the size of eQVzz/h, for the isotope's tabulated quadrupole moment Q (Stone, IAEA, INDC(NDS)-0833, 2021). A site's number counts its element's sites in the structure's order.", "Our tests had no ²H, and no ¹⁴N in a molecule. Where water or a CH₃, NH₃ or NH₄ group turns, a measured coupling is an average, and can be far smaller.", "The remaining notes are on the crystal's structure and ground state.", "In a crystal of molecules, the gap in r²SCAN+rVV10 was typically 35 to 45% narrower than by G₀W₀ in our tests."], "caution": "Some of these results are doubtful; see the notes after them.", "values": {"sites": {"C1": {"Vzz_1e21_V_per_m2": 3.55, "asymmetry": 0.23}, "C2": {"Vzz_1e21_V_per_m2": 2.36, "asymmetry": 0.07}, "C3": {"Vzz_1e21_V_per_m2": 0.88, "asymmetry": 0.11}, "C4": {"Vzz_1e21_V_per_m2": -1.1, "asymmetry": 0.7}, "C5": {"Vzz_1e21_V_per_m2": 1.44, "asymmetry": 0.29}, "C6": {"Vzz_1e21_V_per_m2": 2.94, "asymmetry": 0.26}, "C7": {"Vzz_1e21_V_per_m2": 2.68, "asymmetry": 0.62}, "C8": {"Vzz_1e21_V_per_m2": 2.73, "asymmetry": 0.32}, "C9": {"Vzz_1e21_V_per_m2": 1.58, "asymmetry": 0.32}, "C10": {"Vzz_1e21_V_per_m2": -3.73, "asymmetry": 0.04}, "C11": {"Vzz_1e21_V_per_m2": 3.47, "asymmetry": 0.16}, "C12": {"Vzz_1e21_V_per_m2": 0.68, "asymmetry": 0.23}, "H1": {"Vzz_1e21_V_per_m2": 2.77, "asymmetry": 0.04, "isotope": "2H", "quadrupole_coupling_size_MHz": 0.191, "highest_NQR_line_MHz": 0.145}, "H2": {"Vzz_1e21_V_per_m2": 2.95, "asymmetry": 0.2, "isotope": "2H", "quadrupole_coupling_size_MHz": 0.204, "highest_NQR_line_MHz": 0.163}, "H3": {"Vzz_1e21_V_per_m2": 2.64, "asymmetry": 0.04, "isotope": "2H", "quadrupole_coupling_size_MHz": 0.182, "highest_NQR_line_MHz": 0.139}, "H4": {"Vzz_1e21_V_per_m2": 2.65, "asymmetry": 0.03, "isotope": "2H", "quadrupole_coupling_size_MHz": 0.183, "highest_NQR_line_MHz": 0.139}, "H5": {"Vzz_1e21_V_per_m2": 2.76, "asymmetry": 0.03, "isotope": "2H", "quadrupole_coupling_size_MHz": 0.191, "highest_NQR_line_MHz": 0.144}, "H6": {"Vzz_1e21_V_per_m2": 2.65, "asymmetry": 0.02, "isotope": "2H", "quadrupole_coupling_size_MHz": 0.183, "highest_NQR_line_MHz": 0.139}, "H7": {"Vzz_1e21_V_per_m2": 2.9, "asymmetry": 0.1, "isotope": "2H", "quadrupole_coupling_size_MHz": 0.201, "highest_NQR_line_MHz": 0.155}, "H8": {"Vzz_1e21_V_per_m2": 2.96, "asymmetry": 0.09, "isotope": "2H", "quadrupole_coupling_size_MHz": 0.204, "highest_NQR_line_MHz": 0.158}, "H9": {"Vzz_1e21_V_per_m2": 2.81, "asymmetry": 0.15, "isotope": "2H", "quadrupole_coupling_size_MHz": 0.194, "highest_NQR_line_MHz": 0.153}, "H10": {"Vzz_1e21_V_per_m2": 2.61, "asymmetry": 0.05, "isotope": "2H", "quadrupole_coupling_size_MHz": 0.18, "highest_NQR_line_MHz": 0.138}, "H11": {"Vzz_1e21_V_per_m2": 2.84, "asymmetry": 0.03, "isotope": "2H", "quadrupole_coupling_size_MHz": 0.196, "highest_NQR_line_MHz": 0.149}, "H12": {"Vzz_1e21_V_per_m2": 2.82, "asymmetry": 0.05, "isotope": "2H", "quadrupole_coupling_size_MHz": 0.195, "highest_NQR_line_MHz": 0.148}, "H13": {"Vzz_1e21_V_per_m2": 2.71, "asymmetry": 0.03, "isotope": "2H", "quadrupole_coupling_size_MHz": 0.188, "highest_NQR_line_MHz": 0.142}, "H14": {"Vzz_1e21_V_per_m2": 2.75, "asymmetry": 0.07, "isotope": "2H", "quadrupole_coupling_size_MHz": 0.19, "highest_NQR_line_MHz": 0.146}, "H15": {"Vzz_1e21_V_per_m2": 2.72, "asymmetry": 0.04, "isotope": "2H", "quadrupole_coupling_size_MHz": 0.188, "highest_NQR_line_MHz": 0.143}, "H16": {"Vzz_1e21_V_per_m2": 2.76, "asymmetry": 0.03, "isotope": "2H", "quadrupole_coupling_size_MHz": 0.19, "highest_NQR_line_MHz": 0.144}, "H17": {"Vzz_1e21_V_per_m2": 2.71, "asymmetry": 0.23, "isotope": "2H", "quadrupole_coupling_size_MHz": 0.187, "highest_NQR_line_MHz": 0.151}, "O": {"Vzz_1e21_V_per_m2": 14.5, "asymmetry": 0.71, "isotope": "17O", "quadrupole_coupling_size_MHz": 8.95, "highest_NQR_line_MHz": 2.48}, "N1": {"Vzz_1e21_V_per_m2": -7.26, "asymmetry": 0.39, "isotope": "14N", "quadrupole_coupling_size_MHz": 3.59, "highest_NQR_line_MHz": 3.04}, "N2": {"Vzz_1e21_V_per_m2": -7.99, "asymmetry": 0.46, "isotope": "14N", "quadrupole_coupling_size_MHz": 3.95, "highest_NQR_line_MHz": 3.41}, "S": {"Vzz_1e21_V_per_m2": -21.6, "asymmetry": 0.9, "isotope": "33S", "quadrupole_coupling_size_MHz": 36.3, "highest_NQR_line_MHz": 20.4}, "Cl": {"Vzz_1e21_V_per_m2": 2.57, "asymmetry": 0.87, "Vzz_axis": "at 22° to the line to its nearest atom, an H", "isotope": "35Cl", "quadrupole_coupling_size_MHz": 5.08, "highest_NQR_line_MHz": 2.84}}}, "structure": {"cell": {"a": 6.782, "b": 7.869, "c": 12.895, "alpha": 73.83, "beta": 85.57, "gamma": 71.75}, "sites": [["C", "2i", 0.1004, 0.2373, 0.4629], ["C", "2i", 0.0936, 0.4654, 0.7105], ["C", "2i", 0.2315, 0.9579, 0.7497], ["C", "2i", 0.2789, 0.3072, 0.4117], ["C", "2i", 0.2512, 0.0944, 0.0485], ["C", "2i", 0.2444, 0.0047, 0.8534], ["C", "2i", 0.2424, 0.1828, 0.8544], ["C", "2i", 0.2464, 0.229, 0.9514], ["C", "2i", 0.2548, 0.8723, 0.9515], ["C", "2i", 0.2587, 0.9159, 0.0484], ["C", "2i", 0.2724, 0.348, 0.2898], ["C", "2i", 0.2555, 0.4167, 0.9512], ["H", "2i", 0.0846, 0.2336, 0.5481], ["H", "2i", 0.1199, 0.6155, 0.1887], ["H", "2i", 0.1204, 0.099, 0.454], ["H", "2i", 0.0795, 0.0345, 0.7108], ["H", "2i", 0.1167, 0.5277, 0.9145], ["H", "2i", 0.278, 0.4319, 0.4337], ["H", "2i", 0.2569, 0.1261, 0.1246], ["H", "2i", 0.2581, 0.7332, 0.9534], ["H", "2i", 0.282, 0.8184, 0.2065], ["H", "2i", 0.2708, 0.2244, 0.2669], ["H", "2i", 0.2498, 0.8104, 0.7646], ["H", "2i", 0.2709, 0.4236, 0.0335], ["H", "2i", 0.3501, -0.0075, 0.6927], ["H", "2i", 0.4074, 0.3881, 0.2536], ["H", "2i", 0.4236, 0.1995, 0.4434], ["H", "2i", 0.3894, 0.445, 0.9051], ["H", "2i", 0.3822, 0.2842, 0.708], ["O", "2i", 0.2722, 0.778, 0.1407], ["N", "2i", 0.0912, 0.5046, 0.2443], ["N", "2i", 0.2502, 0.315, 0.7537], ["S", "2i", 0.155, 0.6154, 0.5954], ["Cl", "2i", 0.3225, 0.8348, 0.3544]], "relaxed_in": "r²SCAN+rVV10", "starting_structure": "a measured one from the Crystallography Open Database"}, "ground_state": {"method": "r²SCAN+rVV10", "program": "dft", "energy_above_hull_meV_per_atom": 142, "magnetic_order": "none"}, "notes_on_the_results": {"notes": ["By Löwdin's projections, Cl's p orbital along the axis of Vzz holds 1.85 electrons, and the two across it 1.92 each on average. These counts move charge from anions to cations, so they compare only between sites with like neighbours, and to about 0.03 electron. In our tests an imbalance of under 0.2 electron followed the gradient poorly.", "Where the asymmetry is near 1, Vzz's sign and axis say little."]}, "run_times": {"this_property": ["r²SCAN+rVV10 single point with electric field gradients (68 atoms, 90 k-points): 51 s on 16 vCPUs (Intel Xeon).", "r²SCAN+rVV10 single point (68 atoms, 90 k-points): 38 s on 16 vCPUs (AMD EPYC).", "Together these used 24 vCPU-minutes."]}}